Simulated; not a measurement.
{"formula": "RbAg2CeCl8", "space_group": "P-1", "property": "band gap", "method": {"name": "HSE06, without phonons or spin–orbit coupling", "program": "dft", "known_error": "We have no test on such magnets, and in our tests on 44 magnetic insulators of 3d metals HSE06 missed the measured gap by 0.7 eV on average."}, "notes": ["Whether the gap is direct is judged in the zone of the magnetic cell, which is twice as large as the crystal's primitive cell and folds its bands.", "The remaining notes are on the crystal's structure and ground state.", "r²SCAN+rVV10 can choose the wrong magnetic order, or give one to a crystal that really has none."], "structure": {"cell": {"a": 6.327, "b": 6.309, "c": 9.009, "alpha": 99.53, "beta": 108.99, "gamma": 90.49}, "sites": [["Rb", "1a", 0, 0, 0], ["Ag", "2i", 0.4753, 0.383, 0.7975], ["Ce", "1b", 0, 0, 0.5], ["Cl", "2i", 0.2127, 0.4909, 0.9549], ["Cl", "2i", 0.2303, 0.3593, 0.5134], ["Cl", "2i", 0.2309, 0.8121, 0.3286], ["Cl", "2i", 0.314, 0.9335, 0.764]], "relaxed_in": "r²SCAN+rVV10", "starting_structure": "a calculated one from the Alexandria database"}, "values": {"band_gap_eV": 0.43, "gap_type": "direct", "least_direct_gap_eV": 0.43, "sizes_of_the_largest_moments_within_atomic_spheres_μB": {"Ag": 0.16}}, "ground_state": {"method": "r²SCAN+rVV10", "program": "dft", "energy_above_hull_meV_per_atom": 80, "band_gap_eV": 0.2, "magnetic_order": "antiferromagnetic"}, "run_times": {"this_property": ["HSE06 single point with band energies, 2 runs (24 atoms, 12 k-points, spin-polarised): 10 min (bands at 7 k-points) and 18 min (bands at 9 k-points) on 32 vCPUs (Intel Xeon).", "PBEsol+U single point (24 atoms, 4 k-points, spin-polarised): 29 s on 4 vCPUs (Intel Xeon).", "HSE06 single point (24 atoms, 12 k-points, spin-polarised): 4.7 min on 32 vCPUs (Intel Xeon).", "Together these used 18 vCPU-hours."]}}